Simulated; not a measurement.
{"formula": "Cd2OSe", "space_group": "I-42d", "property": "electric field gradients and quadrupole couplings", "method": {"name": "r²SCAN", "program": "dft", "known_error": "In our tests on 74 crystals, 83 quadrupole couplings of various elements lay typically 10% from the measured ones, and within 25% four times in five, though small ones can be far off."}, "notes": ["The gradients are for atoms at rest. Vzz is the tensor's principal value of largest size. A coupling is the size of eQVzz/h, for the isotope's tabulated quadrupole moment Q (Stone, IAEA, INDC(NDS)-0833, 2021).", "The remaining notes are on the crystal's structure and ground state.", "The gap of an oxide of Zn, Cd, In or tetravalent Sn in r²SCAN is often half the real one."], "values": {"sites": {"Cd": {"Vzz_1e21_V_per_m2": -7.09, "asymmetry": 0.56}, "O": {"Vzz_1e21_V_per_m2": 2.12, "asymmetry": 0.0, "Vzz_axis": "along c", "isotope": "17O", "quadrupole_coupling_size_MHz": 1.31, "highest_NQR_line_MHz": 0.393}, "Se": {"Vzz_1e21_V_per_m2": -6.78, "asymmetry": 0.0}}}, "structure": {"cell": {"a": 5.609, "c": 10.962}, "sites": [["Cd", "8d", 0.1815, 0.25, 0.125], ["O", "4a", 0, 0, 0], ["Se", "4b", 0, 0, 0.5]], "relaxed_in": "r²SCAN", "starting_structure": "a calculated one from the Alexandria database"}, "ground_state": {"method": "r²SCAN", "program": "dft", "energy_above_hull_meV_per_atom": 84, "magnetic_order": "none"}, "notes_on_the_results": {"notes": ["By Löwdin's projections, O's p orbital along the axis of Vzz holds 1.75 electrons, and the two across it 1.79 each on average. These counts move charge from anions to cations, so they compare only between sites with like neighbours, and to about 0.03 electron. In our tests an imbalance of under 0.2 electron followed the gradient poorly."]}, "run_times": {"this_property": ["r²SCAN single point with electric field gradients (8 atoms, 245 k-points): 9 s on 4 vCPUs (AMD EPYC).", "r²SCAN single point (8 atoms, 245 k-points): 13 s on 4 vCPUs (AMD EPYC).", "Together these used 88 vCPU-seconds."]}}